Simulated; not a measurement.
{"material": "amorphous Hf₇₉Ta₁₆La₅ oxide", "family": "amorphous high-κ oxides", "design": {"base": "Hf", "second": "La", "second_percent": 5, "third": "Ta", "third_percent": 16, "fourth": null, "fourth_percent": 0, "nitrogen": 0}, "nominal_atomic_percent": {"Hf": 25.86, "La": 1.64, "O": 67.27, "Ta": 5.24}, "method": "One cell of this glass, which learned potentials quenched from the melt and DFT then relaxed. One cell's values scatter about the glass's. Springs kept the hot anions from pairing. So fast a quench leaves more disorder than a real glass has, and the composition may really crystallise or unmix. VASP then calculated the cells in r²SCAN+rVV10 at one k-point, without spin. A cell counts as relaxed if no force is over 0.15 eV/Å. A learned potential proposes how the ions follow a strain or a field, and directions in which it slides are pinned. That can leave one cell's modulus a fifth too high. The moduli are Voigt's averages, an upper bound. Neighbours are counted within 1.32 times the cation's usual distance to its three nearest anions, and their means are over the cations. The mean bond length averages each kind of bond's median. The formation energy is from the elements' crystals and molecules, whose runs had their own cutoff and k-meshes, with no correction. The electrons' responses are plain r²SCAN's. The spectrum is of independent electrons on a finer mesh, with the empty bands raised by HSE06's shift. Tauc's line is fitted where α is 30,000 to 200,000 per cm, and no gap is given where it ends well below the cells' lowest transitions. The index is at 633 nm, from ε∞ in a finite field, with that spectrum's dispersion.", "check_against_measurements": {"summary": "Against measurements on dense films and bulk glasses of oxides and oxynitrides, this method's mean error, and its root-mean-square error in a change, were: density 1% low and 5% (45 cases); Young's modulus 18% low and 21% (29 cases); index 1% high and 3% (34 cases); dielectric constant κ 3% low and 37% (76 cases); Tauc gap 13% low and 23% (31 cases, and 1 with no value). Over amorphous materials of all sorts, they were 1% high and 2% for 50 bond lengths, and 1% high and 13% for 53 coordination numbers. No formation energy or thermal conductivity was compared.", "properties": {"density": {"bar": "met", "least_change_taken_as_resolved": "12%"}, "Young's modulus": {"bar": "missed, with an error in a change of 21% (23% among films), against a bar of 11% and 64% for predicting no change", "least_change_taken_as_resolved": "26%"}, "refractive index": {"bar": "missed, with an error in a change of 4.1% among films, against a bar of 3.5% and 19% for predicting no change", "least_change_taken_as_resolved": "7%"}, "dielectric constant κ": {"bar": "missed, with an error in a change of 37% (45% among films), against a bar of 15% and 90% for predicting no change", "least_change_taken_as_resolved": "57%"}, "Tauc gap": {"bar": "missed, with an error in a change of 23%, against a bar of 9% and 39% for predicting no change", "least_change_taken_as_resolved": "26%"}, "mean bond length": {"bar": "missed, with an error in a change of 2.7% among films, against a bar of 2% and 22% for predicting no change", "least_change_taken_as_resolved": "4%"}, "mean coordination number": {"bar": "missed, with an error in a change of 13% (15% among films), against a bar of 10% and 69% for predicting no change", "least_change_taken_as_resolved": "17%"}}}, "atoms_in_the_cell": {"Hf": 26, "La": 2, "O": 70, "Ta": 6}, "density_g_per_cm3": 9.053, "youngs_modulus_gpa": 151.44, "mean_coordination": 6.5, "mean_bond_length_angstrom": 2.129, "formation_energy_ev_per_atom": -3.603, "bulk_modulus_gpa": 131.228, "shear_modulus_gpa": 57.905, "failures": [], "structure_from_the_learned_potential": {"cubic_cell_side_angstrom": 10.956, "positions_angstrom": {"Hf": [[8.67, 9.799, 8.607], [10.912, 9.677, 10.836], [7.866, 0.613, 3.528], [0.015, 7.621, 2.555], [5.912, 4.407, 8.491], [3.947, 0.348, 2.58], [1.836, 1.575, 5.701], [5.562, 8.812, 4.504], [5.733, 2.359, 0.951], [8.961, 7.045, 10.096], [7.204, 6.993, 7.179], [8.325, 4.766, 5.053], [5.219, 1.938, 5.347], [2.008, 4.58, 7.127], [1.009, 5.682, 10.896], [3.674, 7.564, 1.75], [0.084, 7.142, 7.638], [3.882, 10.138, 6.861], [3.614, 2.225, 8.502], [3.684, 10.158, 10.131], [0.684, 4.329, 3.526], [0.014, 0.603, 2.66], [9.079, 1.537, 6.084], [3.861, 6.959, 9.308], [6.567, 1.221, 8.892], [0.233, 9.936, 5.897]], "La": [[6.822, 9.445, 0.722], [9.26, 2.089, 10.855]], "O": [[8.049, 0.57, 7.555], [9.948, 0.022, 9.547], [1.988, 10.524, 6.758], [6.848, 10.255, 9.387], [9.684, 8.861, 6.842], [7.698, 6.872, 0.709], [5.592, 2.537, 7.375], [3.768, 4.29, 8.258], [3.485, 1.397, 4.234], [7.048, 8.612, 5.949], [10.825, 7.45, 0.494], [10.852, 9.623, 1.92], [2.811, 6.576, 0.22], [10.625, 8.75, 4.359], [7.256, 9.5, 3.432], [0.285, 0.962, 0.541], [5.49, 6.675, 1.913], [5.234, 4.257, 1.823], [2.123, 0.304, 1.945], [1.59, 3.56, 5.22], [1.011, 0.167, 4.376], [7.251, 1.951, 5.046], [2.062, 8.129, 2.941], [3.412, 6.111, 3.326], [1.909, 9.49, 10.522], [1.898, 6.36, 8.714], [1.592, 3.719, 10.911], [9.123, 6.362, 7.91], [8.906, 10.498, 5.047], [7.117, 4.932, 6.863], [5.989, 1.243, 2.754], [7.087, 4.821, 3.566], [3.703, 2.229, 1.489], [9.645, 1.621, 4.028], [7.365, 3.711, 0.778], [8.834, 9.076, 10.766], [8.919, 0.536, 1.878], [5.332, 10.684, 5.441], [10.198, 5.378, 9.935], [4.557, 8.38, 10.867], [5.642, 6.803, 4.628], [7.579, 5.339, 9.594], [8.583, 6.698, 5.441], [2.697, 1.219, 10.065], [3.658, 1.341, 6.611], [7.611, 8.0, 8.832], [7.117, 1.238, 10.893], [9.8, 4.357, 3.868], [0.126, 5.124, 7.284], [1.247, 8.052, 6.263], [9.199, 3.5, 6.502], [0.748, 6.314, 4.298], [10.279, 3.036, 9.023], [4.614, 0.306, 8.579], [8.986, 7.587, 3.01], [3.777, 8.811, 8.422], [2.97, 5.888, 5.945], [4.805, 0.059, 0.634], [10.523, 8.316, 9.145], [4.809, 3.811, 4.738], [5.367, 6.479, 7.964], [0.883, 2.605, 2.42], [4.56, 9.287, 2.729], [5.145, 5.506, 10.268], [10.897, 0.957, 6.535], [1.842, 2.634, 7.608], [0.68, 5.559, 1.902], [7.706, 3.036, 8.816], [3.681, 8.645, 5.389], [5.204, 2.712, 9.887]], "Ta": [[9.189, 4.303, 8.353], [6.497, 5.415, 0.626], [1.954, 2.036, 0.724], [2.371, 7.194, 4.789], [5.225, 5.218, 3.575], [8.713, 8.51, 4.631]]}}, "structure_relaxed_by_dft": {"cubic_cell_side_angstrom": 10.933, "positions_angstrom": {"Hf": [[8.637, 9.76, 8.572], [10.877, 9.67, 10.803], [7.852, 0.616, 3.533], [0.011, 7.597, 2.549], [5.901, 4.399, 8.481], [3.937, 0.35, 2.585], [1.832, 1.576, 5.706], [5.564, 8.795, 4.491], [5.71, 2.348, 0.943], [8.933, 7.029, 10.087], [7.182, 6.964, 7.15], [8.27, 4.729, 5.024], [5.219, 1.937, 5.348], [2.012, 4.579, 7.112], [1.015, 5.685, 10.86], [3.668, 7.559, 1.742], [0.06, 7.123, 7.609], [3.89, 10.127, 6.844], [3.602, 2.226, 8.493], [3.67, 10.141, 10.102], [0.677, 4.324, 3.519], [0.016, 0.588, 2.662], [9.069, 1.538, 6.084], [3.859, 6.956, 9.298], [6.558, 1.21, 8.865], [0.241, 9.918, 5.882]], "La": [[6.808, 9.475, 0.723], [9.237, 2.108, 10.845]], "O": [[8.021, 0.557, 7.526], [9.883, 0.039, 9.524], [1.996, 10.509, 6.745], [6.812, 10.216, 9.354], [9.647, 8.807, 6.792], [7.69, 6.861, 0.733], [5.592, 2.527, 7.364], [3.766, 4.281, 8.235], [3.478, 1.386, 4.24], [7.03, 8.605, 5.954], [10.799, 7.44, 0.477], [10.831, 9.594, 1.909], [2.815, 6.563, 0.217], [10.606, 8.74, 4.337], [7.261, 9.471, 3.433], [0.284, 0.932, 0.528], [5.468, 6.654, 1.896], [5.194, 4.238, 1.808], [2.11, 0.308, 1.954], [1.591, 3.556, 5.206], [1.012, 0.163, 4.375], [7.255, 1.997, 5.029], [2.059, 8.12, 2.944], [3.403, 6.115, 3.325], [1.902, 9.446, 10.497], [1.888, 6.339, 8.694], [1.589, 3.72, 10.887], [9.086, 6.334, 7.906], [8.887, 10.48, 5.046], [7.088, 4.905, 6.841], [5.976, 1.223, 2.75], [7.076, 4.833, 3.495], [3.684, 2.219, 1.5], [9.637, 1.611, 4.038], [7.352, 3.678, 0.802], [8.812, 9.057, 10.733], [8.897, 0.529, 1.879], [5.349, 10.674, 5.425], [10.185, 5.37, 9.905], [4.551, 8.377, 10.843], [5.653, 6.791, 4.618], [7.553, 5.313, 9.601], [8.553, 6.657, 5.438], [2.682, 1.205, 10.042], [3.657, 1.35, 6.603], [7.593, 7.968, 8.81], [7.102, 1.215, 10.867], [9.765, 4.339, 3.856], [0.12, 5.111, 7.259], [1.248, 8.043, 6.253], [9.195, 3.498, 6.478], [0.739, 6.301, 4.294], [10.29, 3.022, 9.005], [4.603, 0.317, 8.563], [8.982, 7.518, 3.027], [3.776, 8.803, 8.397], [2.98, 5.878, 5.93], [4.786, 0.086, 0.625], [10.482, 8.323, 9.102], [4.809, 3.802, 4.726], [5.355, 6.462, 7.956], [0.845, 2.599, 2.401], [4.565, 9.269, 2.719], [5.128, 5.501, 10.255], [10.878, 0.949, 6.54], [1.834, 2.636, 7.595], [0.675, 5.552, 1.894], [7.711, 3.02, 8.797], [3.692, 8.631, 5.379], [5.199, 2.711, 9.869]], "Ta": [[9.195, 4.286, 8.326], [6.496, 5.399, 0.627], [1.94, 2.028, 0.723], [2.363, 7.194, 4.786], [5.208, 5.21, 3.551], [8.701, 8.479, 4.636]]}}, "run_times": ["melt and quench on the learned potential PET-MAD-S 1.6 (with VASP's single points, to correct its pressure), 6 runs (98 to 104 atoms): 5,066 to 7,711 s each on 4 vCPUs (AMD EPYC, Intel Xeon).", "r²SCAN+rVV10 relaxation in VASP, 6 runs (98 to 104 atoms): 325 to 2,796 s each on 16 vCPUs (AMD EPYC, Intel Xeon).", "r²SCAN response to a field in VASP, 4 runs (98 to 103 atoms): 1,797 to 2,887 s each on 16 vCPUs (AMD EPYC).", "r²SCAN+rVV10 force constants in VASP, 4 runs (98 to 103 atoms): 579 to 1,145 s each on 16 vCPUs (AMD EPYC, Intel Xeon).", "r²SCAN+rVV10 elastic constants in VASP, 6 runs (98 to 104 atoms): 930 to 1,733 s each on 16 vCPUs (AMD EPYC, Intel Xeon).", "HSE06 levels in VASP, 4 runs (98 to 103 atoms): 196 to 400 s each on 16 vCPUs (AMD EPYC, Intel Xeon).", "r²SCAN optical spectrum in VASP, 4 runs (98 to 103 atoms): 447 to 1,027 s each on 16 vCPUs (AMD EPYC, Intel Xeon)."]}